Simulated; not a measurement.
{"material": "amorphous Fe₈₂B₆Co₆Zr₆", "nominal_atomic_percent": {"B": 6.0, "Co": 6.0, "Fe": 82.0, "Zr": 6.0}, "how_its_cells_were_made": "The learned potential PET-OMat-S 1.0 cooled 4 melts of about 100 atoms (starting temperature 2500 to 2700 K) at 69 to 76 K/ps, with its pressure corrected to DFT's, to 45% of their starting temperature, and then to 300 K in a few ps. VASP, in r²SCAN at one k-point, with collinear spin from a ferromagnetic start, then relaxed each glass's atoms and volume at 0 K. So fast a quench leaves more disorder than a real glass has, and the composition may really crystallise or unmix.", "cell": "Number 3 of 4. One cell's values scatter about the glass's.", "atoms_in_the_cell": {"B": 6, "Co": 6, "Fe": 82, "Zr": 6}, "structure": {"method": "A learned potential's quench, relaxed in r²SCAN by VASP.", "cubic_cell_side_angstrom": 10.697, "positions_angstrom": {"B": [[6.96, 2.27, 5.98], [4.32, 5.82, 2.53], [8.96, 6.06, 8.11], [9.9, 4.39, 4.16], [8.29, 2.47, 0.86], [2.39, 9.78, 3.43]], "Co": [[4.14, 3.19, 4.92], [6.95, 0.43, 6.85], [6.32, 2.47, 10.27], [4.2, 2.16, 2.68], [7.93, 4.46, 8.61], [3.8, 1.69, 8.55]], "Fe": [[0.12, 6.45, 2.26], [5.67, 4.55, 9.11], [6.39, 6.33, 2.48], [2.41, 2.93, 1.35], [0.96, 9.7, 0.01], [0.13, 6.59, 7.31], [5.0, 1.62, 6.3], [1.98, 2.34, 3.97], [2.68, 1.81, 6.26], [3.68, 0.49, 4.24], [10.43, 2.64, 0.99], [1.03, 4.13, 10.37], [9.64, 0.56, 0.16], [2.23, 6.42, 3.48], [5.5, 0.08, 2.35], [9.8, 10.17, 4.09], [4.38, 1.45, 0.33], [9.03, 7.86, 3.84], [8.64, 2.52, 7.11], [8.62, 6.69, 1.56], [2.69, 9.31, 5.48], [8.19, 0.92, 4.97], [4.56, 7.83, 6.17], [6.46, 8.95, 7.27], [8.64, 1.13, 2.49], [10.2, 2.29, 4.2], [6.62, 6.7, 8.02], [1.09, 0.28, 5.07], [8.59, 2.51, 9.58], [6.59, 7.54, 4.75], [8.75, 8.17, 8.14], [5.68, 9.94, 5.06], [0.88, 8.49, 3.87], [9.95, 8.97, 1.85], [8.8, 3.97, 2.36], [3.46, 3.76, 9.92], [9.41, 4.65, 6.18], [0.29, 2.31, 6.48], [9.36, 4.62, 0.1], [6.74, 8.74, 9.65], [1.6, 0.21, 7.59], [6.91, 8.52, 1.35], [8.25, 0.1, 8.74], [7.85, 6.57, 10.04], [3.13, 10.28, 9.48], [9.77, 0.23, 6.69], [8.22, 9.27, 5.73], [6.53, 2.39, 1.96], [7.11, 0.27, 0.47], [3.15, 4.29, 3.14], [5.66, 0.19, 9.01], [8.51, 6.9, 6.14], [4.56, 8.43, 8.71], [1.78, 1.45, 10.29], [2.2, 7.03, 5.87], [2.19, 8.35, 7.91], [1.84, 8.31, 1.75], [10.66, 6.33, 4.75], [3.07, 10.43, 1.47], [4.17, 6.19, 7.83], [2.5, 5.67, 1.04], [4.0, 3.83, 7.3], [6.35, 2.5, 8.0], [10.4, 4.31, 8.33], [4.14, 10.23, 7.11], [5.81, 4.23, 3.43], [0.73, 4.17, 2.76], [4.27, 5.8, 4.78], [7.09, 4.5, 0.64], [8.92, 8.98, 10.46], [0.06, 8.7, 6.14], [10.62, 9.53, 8.59], [2.09, 5.6, 8.76], [4.74, 4.09, 1.2], [7.45, 9.7, 3.35], [6.06, 1.66, 4.18], [10.56, 1.56, 8.79], [4.87, 9.48, 0.33], [1.81, 3.0, 8.26], [8.2, 5.63, 4.03], [8.01, 3.27, 4.49], [2.74, 7.91, 10.29]], "Zr": [[4.38, 8.3, 3.11], [6.43, 4.71, 6.18], [1.65, 4.48, 5.77], [0.81, 0.61, 2.29], [5.06, 6.61, 0.07], [0.08, 6.97, 10.13]]}}, "density": {"method": "The volume that VASP's r²SCAN gave after the learned potential's quench.", "known_error": "Against 31 measured amorphous metals it was 3% high on average, and its root-mean-square error in a change was 9%.", "g_per_cm3": 7.52}}